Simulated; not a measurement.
{"formula": "Y2Co2Te", "space_group": "P6_3/mmc", "property": "optical response and colour of a metal", "method": {"name": "r²SCAN", "program": "dft", "known_error": "In our tests on 21 metals, its reflectance near 633 nm missed the measured one by 4 percentage points in the median, but by 19 to 28 in copper, TiN and AuAl₂, and in an earlier test by 38 in VN."}, "notes": ["The spectrum is that of independent particles, without local fields or spin–orbit coupling. The free electrons' damping isn't calculated, but taken as 0.1 eV. The transitions between bands are smeared by 0.1 eV, and their lifetimes, which would smooth peaks and dips, are left out.", "A reflectance is a flat surface's at normal incidence, and the colour is that of its mirror reflection in daylight. They and ε are means over polarisations. The film is free-standing and has that mean ε, and the sunlight is AM1.5G. The sphere is far smaller than the wavelength, and a value for a range is a mean over photon energy. The dip is the lowest clear local minimum from 390 to 750 nm, and its place is only rough.", "These are the figures of the magnetic order that is given, and can change much with that order. The plasma energy and colour can be far off if the moments are false.", "The lowest plasmon is taken as the first energy at which ε₁ rises through zero with an ε₂ under 2, or under 5 if that zero is sharp. The strongest peak of energy loss can lie far higher. Over 8 eV ε₁ often grazes zero, so the plasmon can be many eV wide, and another zero could have counted. Its energy hasn't been tested against measurement.", "The remaining notes are on the crystal's structure and ground state.", "r²SCAN can give a metal moments that are too large, or that the real one lacks, and can choose the wrong order."], "caution": "The crystal's structure or ground state is in some doubt; see the notes after the results.", "structure": {"cell": {"a": 3.988, "c": 16.23}, "sites": [["Y", "4e", 0, 0, 0.1169], ["Co", "4f", "1/3", "2/3", 0.5055], ["Te", "2c", "1/3", "2/3", 0.25]], "relaxed_in": "r²SCAN", "starting_structure": "a calculated one, made by putting other elements into a structure from the Materials Project or the Crystallography Open Database and relaxing it with the learned potential PET-OMat"}, "values": {"unscreened_plasma_energy_of_free_electrons_eV": 2.22, "least_unscreened_plasma_energy_over_polarisations_eV": 0.36, "polarisation_of_plasmon_and_onset": "across c", "lowest_plasmon_eV": 14.55, "interband_onset_eV": null, "reflectance_percent": {"450 nm": 42, "550 nm": 45, "633 nm": 43, "650 nm": 42}, "permittivity_at_633_nm": {"ε1": 9.0, "ε2": 15}, "dip_in_reflectance": {"wavelength_nm": 400, "reflectance_percent": 40}, "interband_ε2": {"0.5 eV": 28, "0.75 eV": 6.6, "1 eV": 9.6, "1.25 eV": 11, "1.5 eV": 16, "2 eV": 15, "3 eV": 12, "5 eV": 8.2}, "colour_CIELAB": {"L*": 72, "a*": -1, "b*": 3, "C*": 3}, "sunlight_absorbed_by_an_opaque_piece_percent": 56, "daylight_through_a_10_nm_film_percent": 31, "width_of_hyperbolic_range_eV": 0.28, "absorption_of_a_small_sphere_in_water_um2_per_um3": {"400 to 700 nm": 14, "700 to 1350 nm": 5.2}, "mean_interband_ε2_from_800_to_2500_nm": 12}, "ground_state": {"method": "r²SCAN", "program": "dft", "energy_above_hull_meV_per_atom": 0, "magnetic_order": "antiferromagnetic", "kind_of_order_is_decided_in_this_method": false}, "notes_on_the_results": {"notes": ["The free electrons' plasma energy is 2.22 eV (2.7 across c and 0.4 along c). The plasmon is given for light polarised across c, where the crystal conducts best. That polarisation's ε₁ first rises through zero at 0.86 eV, but with an ε₂ of 7.7 that is too damped to count as a plasmon. The lowest zero that is sharp, or has little loss, is the plasmon at 14.55 eV.", "Up to 8 eV, the mean ε₂ of the transitions between bands has a local peak of 16 at 1.5 eV. For light polarised across c, the ε₂ of the transitions between bands is already over 1 at 0.3 eV, the lowest energy that is looked at, so no onset is given. A clear window, in which it stays under 1 just above the plasmon, is looked for only where the plasmon lies under 5 eV.", "At 633 nm, depending on the polarisation, it reflects 45% across c and 38% along c, a contrast of 7 points.", "Between 0.5 and 5 eV, a small sphere of it in water absorbs with its most prominent peak at 0.83 eV, where its cross-section for each volume is 8.0 μm² per μm³ and ε is −2.5 + 7.6i for the polarisation that absorbs most. By 5 eV that cross-section has risen further, to 51. The sphere's plasmon needs ε₁ near −3.5 and a small ε₂.", "From 0.48 eV to 0.76 eV the crystal is hyperbolic: ε₁ is negative for one polarisation and positive for another, and in both larger in size than ε₂. The loss matters least at 0.64 eV, where ε is −24 + 15i across c and 18 + 5.0i along c. Its lower end is set by the negative ε₁, and just beyond it ε is −53 + 56i across c. Its upper end is set by the negative ε₁, and just beyond it ε is −8.0 + 8.4i across c.", "The remaining notes are on the crystal's structure and ground state.", "The magnetic order is undecided, since the lowest states are too close to rank with confidence."]}, "run_times": {"this_property": ["r²SCAN single point with independent-particle optics (10 atoms, 588 k-points, 178 bands, k·p interpolation between the k-points, spin-polarised): 96 s on 16 vCPUs (AMD EPYC)."]}}